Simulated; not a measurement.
{"formula": "PaPuMoO6", "space_group": "P-31c", "property": "Bader charges", "method": {"name": "r²SCAN+U (U = 1 eV on Pu and 2.7 eV on Mo), with Bader's analysis of the density", "program": "our DFT code", "known_error": "In our tests on over 100 crystals, our DFT code's and VASP's mean charges of an element differed by 0.01 e in the median, and by about 0.3 e at most, in perchlorates, where our DFT code's match a calculation with all the electrons."}, "notes": ["A Bader charge is not an oxidation state: in a salt it's usually smaller, and in an alloy it also counts how the atoms share the space.", "Our own script averages the atoms' charges, and gives any maximum of the density on a bond between two like atoms of a non-metal or metalloid to those atoms.", "The values leave out spin–orbit coupling.", "The remaining notes are on the crystal's structure and ground state.", "Few compounds of Pa have been made, so a missing competing phase is likelier than usual.", "The gap in r²SCAN+U may be too narrow, but a U on Mo or W can also open a gap in a crystal that is really a metal.", "r²SCAN+U can choose the wrong magnetic order, or give one to a crystal that really has none."], "caution": "The crystal's structure or ground state is in some doubt; see the notes after the results.", "values": {"mean_charges_e": {"Pa": 2.92, "Pu": 2.52, "Mo": 2.01, "O": -1.24}, "mean_basin_volumes_Å3": {"Pa": 15.8, "Pu": 16.9, "Mo": 12.3, "O": 14.0}}, "structure": {"cell": {"a": 5.537, "c": 9.738}, "sites": [["Pa", "2c", "1/3", "2/3", 0.25], ["Pu", "2b", 0, 0, 0], ["Mo", "2d", "2/3", "1/3", 0.25], ["O", "12i", 0.0091, 0.3419, 0.6343]], "relaxed_in": "r²SCAN+U (U = 1 eV on Pu and 2.7 eV on Mo)", "starting_structure": "a calculated one from the Alexandria database"}, "ground_state": {"method": "r²SCAN+U", "program": "our DFT code", "energy_above_hull_meV_per_atom": 144, "magnetic_order": "ferromagnetic"}, "notes_on_the_results": {"notes": ["The remaining notes are on the crystal's structure and ground state.", "The ground state's moments on plutonium are the spins alone, without the orbital moments that spin–orbit coupling brings. The real moments on plutonium, and their order, may be quite different, or they may vanish."]}, "run_times": {"this_property": ["Our DFT code, r²SCAN+U single point with Bader charges (18 atoms, 192 k-points, spin-polarised): 86 s on 16 vCPUs (Intel Xeon)."]}}